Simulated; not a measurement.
{"formula": "Y2In3", "space_group": "Fdd2", "property": "Bader charges", "method": {"name": "r²SCAN, with Bader's analysis of the density", "program": "our DFT code", "known_error": "In our tests on over 100 crystals, our DFT code's and VASP's mean charges of an element differed by 0.01 e in the median, and by about 0.3 e at most, in perchlorates, where our DFT code's match a calculation with all the electrons."}, "notes": ["Sites are numbered by element in the order of the structure's list, and are given only where an element's atoms differ by 0.05 e or more.", "A Bader charge is not an oxidation state: in a salt it's usually smaller, and in an alloy it also counts how the atoms share the space.", "Our own script averages the atoms' charges, and gives any maximum of the density on a bond between two like atoms of a non-metal or metalloid to those atoms.", "Electrons between the atoms, as in an electride, count as an atom's unless the density has a maximum there."], "values": {"mean_charges_e": {"Y": 1.5, "In": -1.0}, "charges_of_unlike_sites_e": {"In1": -0.9, "In2": -1.05}, "mean_basin_volumes_Å3": {"Y": 18.6, "In": 31.2}}, "structure": {"cell": {"a": 10.808, "b": 15.551, "c": 6.229}, "sites": [["Y", "16b", 0.0695, 0.1971, 0], ["In", "8a", 0, 0, 0.1363], ["In", "16b", 0.0651, 0.1152, 0.5104]], "relaxed_in": "r²SCAN", "starting_structure": "a calculated one from the Alexandria database"}, "ground_state": {"method": "r²SCAN", "program": "our DFT code", "energy_above_hull_meV_per_atom": 19, "magnetic_order": "none"}, "run_times": {"this_property": ["Our DFT code, r²SCAN single point with Bader charges (10 atoms, 384 k-points): 52 s on 4 vCPUs (AMD EPYC)."]}}